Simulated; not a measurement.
{"formula": "BaLaCuCmO5", "space_group": "Cmmm", "property": "magnetic ground state among collinear orders", "method": {"name": "r²SCAN+U (U = 3 eV on Cu)", "program": "dft", "known_error": "It can choose the wrong order, or give one to a crystal that really has none, and on three antiferromagnets of divalent Cu in our tests, r²SCAN with a U made the strongest coupling 1.3 to 1.9 times the measured one."}, "notes": ["The moments are spins alone, and a site's is that within a sphere whose radius is about 0.4 of its atom's shortest bond.", "A label such as Cu1 counts that element's sites, in the structure's order.", "The values with spin–orbit coupling rest on a further run, with no atom moved and the spins started along c. All the others leave it out.", "Nearly all the compounds of Cm from which the hull is built are copies of like elements' compounds, so a missing competing phase is likelier than usual.", "In our tests on ten oxides and oxychlorides of divalent Cu, the gap in r²SCAN with a U missed measured ones by 0.4 eV on average, and was from 1.0 too narrow to 0.4 too wide.", "With spin–orbit coupling a gap in r²SCAN+U is usually too narrow, so it needn't be nearer the real one than the gap without."], "caution": "Some of these results are doubtful; see the notes after them.", "structure": {"cell": {"a": 9.487, "b": 9.606, "c": 5.847}, "sites": [["Ba", "4e", 0.25, 0.25, 0], ["La", "4j", 0, 0.1742, 0.5], ["Cu", "2a", 0, 0, 0], ["Cu", "2b", 0.5, 0, 0], ["Cm", "4h", 0.3273, 0, 0.5], ["O", "4f", 0.25, 0.25, 0.5], ["O", "8n", 0, 0.363, 0.2416], ["O", "8o", 0.1436, 0, 0.2389]], "relaxed_in": "r²SCAN+U (U = 3 eV on Cu)", "starting_structure": "a guess, made by putting other elements into another crystal's structure, with its cell estimated from like compounds, by learned potentials and a fit to DFT's volumes"}, "values": {"magnetic_order": "antiferromagnetic", "kind_of_order_is_decided_in_this_method": true, "net_moment_μB_per_formula_unit": 0.0, "site_moments_μB": {"Cu1": [0.6, -0.6], "Cu2": [0.63, -0.63], "Cm": [6.33, -6.33], "O2": [0.09, -0.09], "O3": [0.09, -0.09]}, "with_spin_orbit": {"sizes_of_spin_moments_μB": {"Cu": 0.61, "Cm": 6.15}}, "without_it_on_the_same_k_points": {"sizes_of_spin_moments_μB": {"Cu": 0.62, "Cm": 6.33}}, "list_of_orders": [{"order": "the ground state's order (spins opposed in all of the Cm–Cm pairs at 3.28 Å, half of the Cm–Cu2 pairs at 3.35 Å, all of the Cm–Cu1 pairs at 4.27 Å and half of the Cm–Cm pairs at 5.02 Å)", "energy_meV_per_magnetic_atom": -11.7}, {"order": "spins opposed in none of the Cm–Cm pairs at 3.28 Å, all of the Cm–Cu2 pairs at 3.35 Å, all of the Cm–Cu1 pairs at 4.27 Å and all of the Cm–Cm pairs at 5.02 Å", "energy_meV_per_magnetic_atom": -11.6}, {"order": "Cm opposed to Cu (spins opposed in none of the Cm–Cm pairs at 3.28 Å, all of the Cm–Cu2 pairs at 3.35 Å, all of the Cm–Cu1 pairs at 4.27 Å and none of the Cm–Cm pairs at 5.02 Å)", "energy_meV_per_magnetic_atom": -11.2}, {"order": "parallel spins", "energy_meV_per_magnetic_atom": 0}]}, "ground_state": {"method": "r²SCAN+U", "program": "dft", "energy_above_hull_meV_per_atom": 6}, "notes_on_the_results": {"notes": ["By their coarse meshes of k-points, the list's energies can be several meV off.", "Spins are opposed in all of the Cm–Cm pairs at 3.28 Å and in half of the Cm–Cu2 pairs at 3.35 Å. The pairs that O bridges at over 140° are Cm–O–Cu at 4.26 Å (175°), all opposed; and Cm–O–Cm at 5.02 Å (180°), half opposed.", "This is the lowest state found from 21 collinear starts. The list's distances and energies, per Cu or Cm atom, are from rougher runs with fewer k-points, on the structure relaxed from parallel spins. With the two compared states relaxed and with the full k-points, this state lies 12.4 meV per Cu or Cm atom below parallel spins. The list leaves out further states, from −11.1 up.", "The electrons with a U may settle in several states, and this is the lowest that a search found in this cell.", "The ground state's band edges weren't searched for again with spin–orbit coupling, so its gap with that may be too wide."]}}